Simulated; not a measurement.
{"formula": "CsSbS2", "space_group": "P2_1/c", "property": "an insulator's band gap by Slater's half-occupation idea, a semilocal stand-in for GW", "method": {"name": "the DFT-1/2 method, starting from the crystal as relaxed in r²SCAN+rVV10", "program": "VASP 6.6.1; Quantum ESPRESSO 7.5 for the free atoms' tabulated potentials", "run_in": "PBEsol-1/2", "in_general": "Ferreira, Marques and Teles's method (2008) adds to PBEsol the change in an atom's potential on losing half an electron, cut off to give the widest gap. It is self-consistent, without spin–orbit coupling. Against Tran and Blaha's measured gaps (2017), ours average 0.3 eV too wide for 32 semiconductors (at worst 1.0), and too narrow for five wide-gap oxides (0.5), seven wide-gap halides (1.0), and copper(I) oxide and halides (0.9). Quantum ESPRESSO's atomic code gives that change in the potential, and VASP the levels. Our own scripts trim the change, add it to the PAW data, choose the shells and radii, and find the band edges.", "caveats": ["Its base functional and its rule for d shells were kept here partly because the alternatives overshot measured gaps further, and this crystal may have been among those compared."]}, "caution": "Some of these results are doubtful; see the notes after them.", "structure": {"cell": {"a": 7.539, "b": 9.802, "c": 7.121, "beta": 102.32}, "sites": [["Cs", "4e", 0.1564, 0.0688, 0.2896], ["Sb", "4e", 0.4059, 0.6675, 0.3617], ["S", "4e", 0.1849, 0.7452, 0.547], ["S", "4e", 0.3174, 0.0655, 0.8019]], "relaxed_in": "r²SCAN+rVV10", "starting_structure": "a measured one from the Crystallography Open Database"}, "values": {"band_gap_in_PBEsol-1/2_in_eV": 2.52, "excess_of_the_least_direct_gap_over_the_band_gap_in_PBEsol-1/2_in_eV": 0.12}, "notes_on_the_results": {"notes": ["Band gap in PBEsol-1/2, by VASP, on the structure that r²SCAN+rVV10 gave: 2.52 eV, indirect, from a point near k = (0, 0, 0.33) to the zone-boundary point k = (0.5, 0, 0). The least direct gap is 2.64 eV, at a point near k = (0.26, 0, 0.01). Here k is in the reciprocal axes of the conventional cell.", "In plain PBEsol, the valence top's projection on the atoms' orbitals is 71% S p, 13% Sb s and 10% Sb p. Half an electron was taken from S 3p.", "The radius was scanned on a coarser k-mesh, where plain PBEsol gives a gap of 1.72 eV. With S 3p's potential cut off at 1.57, 1.83 and 2.14 Å, the gap is 2.45, 2.50 and 2.25 eV, so 1.74 Å was taken, at the peak of a curve through those.", "With the correction, Sb 5p holds 14% of the top on that mesh, short of the quarter from which a shell is corrected. Correcting it too, with a quarter of an electron from each bonded shell, would give 2.11 eV there, in place of 2.52. That threshold is only a convention, and a like crystal may fall on its other side.", "With the correction, the projection is 66% S p, 16% Sb s and 16% Sb p at the valence top, and 39% Sb p, 17% Sb s, 17% S p and 14% S s at the conduction bottom. The tin and lead chalcogenides that we tested have such a top too, and their gaps came out too wide by about 0.6 eV or more, partly for want of spin–orbit coupling.", "Band gap in r²SCAN+rVV10 itself, by our DFT code in the ground state: 2.15 eV, indirect, from a point near k = (0.05, 0, 0.34) to a point near k = (0.33, 0, 0)."], "on_the_method": {"caveats": ["With the correction, the projection is 66% S p, 16% Sb s and 16% Sb p at the valence top, and 39% Sb p, 17% Sb s, 17% S p and 14% S s at the conduction bottom. The tin and lead chalcogenides that we tested have such a top too, and their gaps came out too wide by about 0.6 eV or more, partly for want of spin–orbit coupling."]}}, "run_times": {"this_calculation": ["VASP, PBEsol-1/2 ground state and band-edge search, with the coarser runs that choose the correction (16 atoms, 20 k-points): 22 min on 16 vCPUs (AMD EPYC)."]}}